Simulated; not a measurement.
{"formula": "Se2S", "space_group": "P1", "property": "electric field gradients and quadrupole couplings", "method": {"name": "r²SCAN+rVV10", "program": "dft", "known_error": "In our tests on 74 crystals, 83 quadrupole couplings of various elements lay typically 10% from the measured ones, and within 25% four times in five, though small ones can be far off."}, "notes": ["The gradients are for atoms at rest. Vzz is the tensor's principal value of largest size. A coupling is the size of eQVzz/h, for the isotope's tabulated quadrupole moment Q (Stone, IAEA, INDC(NDS)-0833, 2021). A site's number counts its element's sites in the structure's order.", "The remaining notes are on the crystal's structure and ground state.", "The gap in r²SCAN+rVV10 is typically 20 to 30% too narrow, by our tests."], "caution": "The crystal's structure or ground state is in some doubt; see the notes after the results.", "structure": {"cell": {"a": 4.681, "b": 4.646, "c": 8.367, "alpha": 86.82, "beta": 70.66, "gamma": 85.27}, "sites": [["Se", "1a", 0, 0, 0], ["Se", "1a", -0.0009, 0.3594, 0.3966], ["Se", "1a", 0.3167, 1.0237, 0.4926], ["Se", "1a", 0.7984, 0.6817, 0.8636], ["S", "1a", 0.6353, 0.3498, 0.0663], ["S", "1a", 0.5599, 0.3081, 0.5997]], "relaxed_in": "r²SCAN+rVV10", "starting_structure": "a calculated one from the Alexandria database"}, "values": {"sites": {"Se1": {"Vzz_1e21_V_per_m2": -64.6, "asymmetry": 0.33}, "Se2": {"Vzz_1e21_V_per_m2": -60.8, "asymmetry": 0.38}, "Se3": {"Vzz_1e21_V_per_m2": -63.2, "asymmetry": 0.34}, "Se4": {"Vzz_1e21_V_per_m2": -60.9, "asymmetry": 0.38}, "S1": {"Vzz_1e21_V_per_m2": -25.2, "asymmetry": 0.49, "Vzz_axis": "at 90° to its shortest bond (to Se)", "isotope": "33S", "quadrupole_coupling_size_MHz": 42.3, "highest_NQR_line_MHz": 22.0}, "S2": {"Vzz_1e21_V_per_m2": -24.8, "asymmetry": 0.51, "Vzz_axis": "at 90° to its shortest bond (to Se)", "isotope": "33S", "quadrupole_coupling_size_MHz": 41.7, "highest_NQR_line_MHz": 21.7}}}, "ground_state": {"method": "r²SCAN+rVV10", "program": "dft", "energy_above_hull_meV_per_atom": 56, "magnetic_order": "none"}, "notes_on_the_results": {"notes": ["By Löwdin's projections, S1's p orbital along the axis of Vzz holds 1.84 electrons, and the two across it 1.19 each on average; S2's p orbital along the axis of Vzz holds 1.83 electrons, and the two across it 1.18 each on average. These counts move charge from anions to cations, so they compare only between sites with like neighbours, and to about 0.03 electron. In our tests such counts followed large changes of a gradient, but not always those of about 10%.", "The remaining notes are on the crystal's structure and ground state.", "The crystal's relaxation moved far from the starting structure.", "Another structure of this formula, one built by analogy with a form of TeSe₂, in space group C2, lies 20 meV per atom below the crystal."]}, "run_times": {"this_property": ["r²SCAN+rVV10 single point with electric field gradients (6 atoms, 224 k-points): 9 s on 16 vCPUs (AMD EPYC).", "r²SCAN+rVV10 single point (6 atoms, 224 k-points): 14 s on 16 vCPUs (AMD EPYC).", "Together these used 6.1 vCPU-minutes."]}}